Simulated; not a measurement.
{"formula": "CuAu2Zn3", "space_group": "Cmmm", "property": "plasma frequency and Fermi velocity", "method": {"name": "r²SCAN", "program": "The DFT code and BoltzTraP2 26.3.1", "known_error": "In our tests on 28 metals, its plasma frequencies missed the measured ones by 13% in the median and were mostly too high, most of all in the magnets Fe and FeSn, at 1.7 and 2.6 times the measured."}, "notes": ["BoltzTraP2 interpolated the bands from 2621 irreducible k-points. The sums over the Fermi surface are at 300 K, without spin–orbit coupling. The plasma frequency is Drude's, unscreened. All electrons are taken to have one mean free path λ, which isn't calculated. Correlations that make electrons heavier are left out."], "values": {"plasma_frequency_eV": 8.65, "rms_fermi_velocity_1e5_m_per_s": 13.2, "resistivity_times_mean_free_path_1e-16_ohm_m2": 8.91, "lowest_plasma_frequency_eV": 8.55, "highest_plasma_frequency_eV": 8.78, "resistivity_times_mean_free_path_along_best_axis_1e-16_ohm_m2": 8.57, "resistivity_times_mean_free_path_along_worst_axis_1e-16_ohm_m2": 9.26}, "structure": {"cell": {"a": 4.058, "b": 12.234, "c": 3.54}, "sites": [["Cu", "2a", 0, 0, 0], ["Au", "4i", 0, 0.3381, 0], ["Zn", "2c", 0.5, 0, 0.5], ["Zn", "4j", 0, 0.1589, 0.5]], "relaxed_in": "r²SCAN", "starting_structure": "a calculated one from the Alexandria database"}, "ground_state": {"method": "r²SCAN", "program": "dft", "energy_above_hull_meV_per_atom": 16, "magnetic_order": "none"}, "notes_on_the_results": {"notes": ["The plasma frequency is 8.78 eV along a, 8.61 along c and 8.55 along b, with a root mean square of 8.65. On their own k-mesh, these sums have 0.24 states per eV and atom at the Fermi level.", "The resistivity times λ is 8.57 × 10⁻¹⁶ Ω m² along a, 8.91 along b and 9.26 along c, with a harmonic mean of 8.91."]}, "run_times": {"this_property": ["r²SCAN single point with band energies, 4 runs (6 atoms, 480 k-points): from 20 s (bands at 156 k-points) to 28 s (bands at 320 k-points) on 4 vCPUs (AMD EPYC), summing to 97 s.", "r²SCAN single point with band energies, 4 runs (6 atoms, 480 k-points): from 7 s (bands at 375 k-points) to 12 s (bands at 1,311 k-points) on 16 vCPUs (AMD EPYC), summing to 41 s.", "BoltzTraP2, band interpolation and Boltzmann transport, 4 runs (6 atoms, 4 bands): from 8 s (375 irreducible k-points) to 49 s (2,621 irreducible k-points) on 4 vCPUs (AMD EPYC), summing to 77 s.", "Together these used 23 vCPU-minutes."]}}